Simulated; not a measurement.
{"formula": "Pr3Si6N11", "space_group": "P4bm", "property": "large polarons", "method": {"name": "r²SCAN, by Fröhlich's model and Feynman's solution of it, from the band masses, the Born charges and the vibrations at Γ", "program": "our DFT code", "known_error": "In our tests on six simple semiconductors and halides, the electrons' coupling lay within 20% of the value that follows from measurements in five (listed by Devreese, arXiv:cond-mat/0004497) and was half of it in CuCl (whose measured phonon we took from memory), and holes, edges of d or f bands and compounds of Pb, Bi or Po weren't tested; none of those tests used our PAW files with 4f in the core."}, "notes": ["With 4f held in the core, the band edges are those of the other electrons, and the real crystal may have a 4f level between them.", "Masses are in electron masses, at the polar phonons' energy from each band edge, and α is the Fröhlich coupling. The model leaves out short-range forces, which can trap a carrier whatever its α.", "The remaining notes are on the crystal's structure and ground state.", "Pr is calculated as trivalent, with its 4f electrons held in the core, so their moment and levels are left out. Its PAW file is pslibrary's, regenerated with an added f projector that was set by agreement with VASP.", "The gap in r²SCAN is usually too narrow, but the 4f levels that are left out, above all Pr's and Tb's, can really lie inside a wide gap, and make the real one narrower still."], "structure": {"cell": {"a": 10.131, "c": 4.861}, "sites": [["Pr", "2a", 0, 0, 0], ["Pr", "4c", 0.1817, 0.6817, 0.0173], ["Si", "4c", 0.383, 0.883, 0.0502], ["Si", "8d", 0.0788, 0.2093, 0.5404], ["N", "2b", 0.5, 0, 0.0774], ["N", "4c", 0.3464, 0.8464, 0.7046], ["N", "8d", 0.0754, 0.2312, 0.188], ["N", "8d", 0.0797, 0.8211, 0.6489]], "relaxed_in": "r²SCAN", "starting_structure": "a measured one from the Crystallography Open Database"}, "values": {"electron_frohlich_coupling": 1.63, "electron_polaron_binding_meV": 116, "electron_polaron_mass_m_e": 1.2, "hole_frohlich_coupling": 2.19, "hole_polaron_binding_meV": 156, "hole_polaron_mass_m_e": 2.3, "mean_longitudinal_polar_phonon_meV": 70}, "ground_state": {"method": "r²SCAN", "program": "our DFT code", "energy_above_hull_meV_per_atom": 0, "magnetic_order_without_4f_moments": "none"}, "notes_on_the_results": {"notes": ["ε∞ is 5.11 and ε₀ is 12.9, and 1/ε∞ − 1/ε₀, as a mean over directions, is 0.118. The longitudinal polar modes that screen most lie between 28 and 129 meV. One mean stands for them only roughly.", "Electrons, at Z: the conductivity mass is 0.86, and α uses ⟨√m⟩² = 0.87. Summed over the polar modes, α is 1.63, and with a mean phonon of 70 meV the length √(ħ/2mω) is 7.9 Å. The polaron is bound by 116 meV, and its mass is 1.2. Another valley at Γ, 0.05 eV further from the gap, is left out.", "Holes, at Z: the conductivity mass is 1.5, and α uses ⟨√m⟩² = 1.6. Summed over the polar modes, α is 2.19, and with a mean phonon of 69 meV the length √(ħ/2mω) is 5.9 Å. That is only a few atomic spacings, so the model's values are rough, and the carrier may well trap itself and hop. The polaron is bound by 156 meV, and its mass is 2.3."]}, "run_times": {"this_property": ["Our DFT code, r²SCAN DFPT Γ-point phonons, permittivity and Born charges with their ground state (40 atoms, 24 k-points, 96-point k-mesh for the field's response in a reduced basis): 23 min on 16 vCPUs (Intel Xeon).", "Our DFT code, r²SCAN single point with band energies (40 atoms, 24 k-points, bands at 49 k-points): 67 s on 16 vCPUs (Intel Xeon).", "Our DFT code, r²SCAN single point with band energies, 3 runs (40 atoms, 24 k-points, bands at 3 k-points): 29 to 34 s each on 4 vCPUs (Intel Xeon), summing to 94 s.", "Together these used 6.5 vCPU-hours."]}}